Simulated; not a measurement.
{"formula": "Ba2TeO5", "space_group": "C2/c", "property": "Seebeck coefficient against doping and temperature", "of": {"carriers": "electrons"}, "method": {"name": "Boltzmann equation at a constant relaxation time, on HSE06's bands with spin–orbit coupling, as our own script fitted them to its levels and r²SCAN's", "program": "The DFT code and BoltzTraP2 26.3.1", "known_error": "In our only tests with gaps over 1 eV in r²SCAN, on three oxides and TiCoSb, whose gaps reach 2.2 eV, it fell short of all 14 measured coefficients, typically by a third."}, "notes": ["BoltzTraP2 interpolated the bands from 167 k-points that symmetry leaves distinct, and misses further points near the edges by about 1 meV.", "Each mass is that of one parabolic band with as many electrons and the same conductivity or Seebeck coefficient.", "The values without an axis are for grains of all orientations side by side. In so low a symmetry the axes are the conductivity's principal ones, which are found anew at each doping and temperature.", "While one sign of carrier conducts, the coefficient depends on how the relaxation time changes with energy, and not on its length. The second set of values has scattering in proportion to the density of states, which in doped crystals missed measurements by more, nearly always falling short, and sometimes had the wrong sign.", "The highest power factor is sought among the dopings of 10¹⁷ to 10²¹ per cm³ that give the coefficient the carriers' own sign, and leave the Fermi level within 0.5 eV of the gap.", "Doping only moves the Fermi level in the static crystal's bands, which is crude at 10²¹ per cm³. Phonon drag and polarons are left out, and whether the crystal can be so doped or so heated isn't calculated.", "The remaining notes are on the crystal's structure and ground state.", "The gap in r²SCAN is typically 20 to 30% too narrow, by our tests."], "structure": {"cell": {"a": 13.034, "b": 6.119, "c": 7.661, "beta": 123.26}, "sites": [["Ba", "8f", 0.1624, 0.4948, 0.4803], ["Te", "4a", 0, 0, 0], ["O", "4e", 0, 0.8744, 0.25], ["O", "8f", 0.0543, 0.2797, 0.1232], ["O", "8f", 0.1664, 0.0958, 0.6262]], "relaxed_in": "r²SCAN", "starting_structure": "a calculated one from the Open Quantum Materials Database"}, "values": {"net_doping_per_cm3": [1e+18, 1e+19, 1e+20, 1e+21], "seebeck_coefficient_microvolt_per_K": {"300 K": [-412, -221, -74, -19], "600 K": [-504, -309, -134, -38], "900 K": [-560, -364, -179, -55]}, "seebeck_coefficient_with_scattering_by_density_of_states_microvolt_per_K": {"300 K": [-358, -173, -42, 7], "600 K": [-448, -254, -85, 12], "900 K": [-500, -303, -120, 10]}, "seebeck_coefficient_by_axis_microvolt_per_K": {"best conducting": {"300 K": [-413, -222, -76, -24], "600 K": [-507, -311, -137, -49], "900 K": [-566, -369, -186, -71]}, "second": {"300 K": [-412, -220, -73, -15], "600 K": [-503, -308, -132, -30], "900 K": [-558, -361, -176, -44]}, "third": {"300 K": [-411, -220, -72, -12], "600 K": [-502, -306, -130, -23], "900 K": [-555, -358, -172, -33]}}, "conductivity_over_relaxation_time_1e18_per_ohm_m_s": {"300 K": [0.051, 0.51, 4.6, 28], "600 K": [0.048, 0.47, 4.4, 27], "900 K": [0.043, 0.43, 4.1, 25]}, "conductivity_over_relaxation_time_by_axis_1e18_per_ohm_m_s": {"best conducting": {"300 K": [0.063, 0.62, 5.7, 40], "600 K": [0.059, 0.58, 5.5, 39], "900 K": [0.055, 0.54, 5.2, 37]}, "second": {"300 K": [0.049, 0.49, 4.4, 24], "600 K": [0.045, 0.45, 4.2, 23], "900 K": [0.041, 0.41, 3.8, 22]}, "third": {"300 K": [0.042, 0.42, 3.7, 19], "600 K": [0.039, 0.38, 3.5, 18], "900 K": [0.035, 0.34, 3.2, 17]}}, "fermi_level_above_the_conduction_band_bottom_eV": {"300 K": [-0.06, 0.01, 0.13, 0.5], "600 K": [-0.17, -0.05, 0.12, 0.49], "900 K": [-0.31, -0.13, 0.08, 0.46]}, "conductivity_mass_in_electron_masses": {"300 K": [0.55, 0.56, 0.61, 1.0], "600 K": [0.59, 0.6, 0.64, 1.0], "900 K": [0.65, 0.65, 0.7, 1.1]}, "seebeck_mass_in_electron_masses": {"300 K": [0.53, 0.53, 0.55, 0.63], "600 K": [0.54, 0.55, 0.56, 0.63], "900 K": [0.56, 0.56, 0.57, 0.62]}, "highest_power_factor_over_relaxation_time_1e10_W_per_m_K2_s": {"300 K": 2.9, "600 K": 7.8, "900 K": 13}, "doping_at_that_power_factor_per_cm3": {"300 K": 3e+19, "600 K": 9e+19, "900 K": 2e+20}, "seebeck_coefficient_at_that_power_factor_microvolt_per_K": {"300 K": -137, "600 K": -141, "900 K": -147}, "gap_of_these_bands_eV": 4.34}, "ground_state": {"method": "r²SCAN", "program": "dft", "energy_above_hull_meV_per_atom": 38, "magnetic_order": "none"}, "notes_on_the_results": {"notes": ["The bands are r²SCAN's, corrected by a fit to HSE06's own levels at 37 k-points. Near the edges the fit misses a point that is left out of it by about 3 meV, on average.", "The bands have a gap of 4.34 eV, against a gap of 3.29 eV in r²SCAN with spin–orbit coupling.", "Within 0.3 eV of their bottom, the conduction bands have minima at Γ (one valley)."]}, "run_times": {"this_property": ["r²SCAN+SOC single point with band energies, 6 runs (16 atoms, 36 k-points): from 12 s (bands at 33 k-points) to 59 s (bands at 92 k-points) on 16 vCPUs, summing to 2.8 min.", "Gaussian-process model of a hybrid's correction to the bands, 3 runs: 1 to 2 s each on 4 vCPUs (AMD EPYC), summing to 5 s.", "HSE06+SOC single point with band energies, 2 runs (16 atoms, 16 k-points, light settings): 56 s (bands at 12 k-points) and 2.0 min (bands at 18 k-points) on 16 vCPUs.", "BoltzTraP2, band interpolation and Boltzmann transport (16 atoms, 15 bands, 167 irreducible k-points): 6 s on 4 vCPUs (AMD EPYC).", "BoltzTraP2, band interpolation and search for valleys (16 atoms, 15 bands, 167 irreducible k-points): 4 s on 4 vCPUs (AMD EPYC).", "Together these used 92 vCPU-minutes."]}}